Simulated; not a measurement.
{"formula": "SrCa2LaPt", "space_group": "P4/mmm", "property": "pair of antisites", "of": {"defect": "Ca and Sr on each other's sites", "charge": 0}, "method": {"name": "r²SCAN supercell, relaxed in a fixed cell", "program": "dft", "known_error": "It wasn't checked against measurement; in our tests larger cells changed it by up to 0.52 eV, and may change it by more where the two atoms aren't neighbours or leave their sites."}, "notes": ["Two nearby atoms of unlike elements, from among Ca, La, Pt and Sr, were exchanged in a supercell of 60 atoms that repeats every 11.7 Å, and all atoms were relaxed in the fixed cell.", "The values leave out spin–orbit coupling."], "structure": {"cell": {"a": 5.842, "c": 5.613}, "sites": [["Sr", "1a", 0, 0, 0], ["Ca", "2e", 0, 0.5, 0.5], ["La", "1c", 0.5, 0.5, 0], ["Pt", "1d", 0.5, 0.5, 0.5]], "relaxed_in": "r²SCAN", "starting_structure": "a calculated one from the Alexandria database"}, "values": {"energy_to_exchange_two_nearby_atoms_eV": 0.22}, "ground_state": {"method": "r²SCAN", "program": "dft", "energy_above_hull_meV_per_atom": 32, "magnetic_order": "none"}, "notes_on_the_results": {"notes": ["The cheapest pair that stays exchanged is Ca–Sr (4.05 Å), whose exchange takes 0.22 eV.", "The mean distance to the atoms that were nearest to each site goes from 2.92 to 3.00 Å with Sr on Ca's site (2 Pt) and from 4.08 to 4.03 Å with Ca on Sr's site (1 Sr, 7 Ca and 4 La, which end at 3.95 to 4.14 Å).", "A learned potential (PET-OMat) gave DFT its first guesses, and found no other low minimum by pushing the atoms around this pair, leaving aside any in which it goes back. Also relaxed: Ca–La (4.05 Å), 0.10 eV higher; La–Sr (4.13 Å), 0.53 eV higher; Ca–Pt (6.33 Å), 3.61 eV higher. Part of that comparison is only on the relaxation's coarser k-points. Ca–Pt (2.92 Å) doesn't count, since on relaxing one of the two atoms goes back to its own site. Further pairs were relaxed only with that potential, which puts La–Pt (2.81 Å) and Ca–Pt (6.53 Å) higher, though it can misrank them, but can't rule out Pt–Sr (4.99 Å)."]}, "run_times": {"this_property": ["The learned potential PET-OMat, relaxations of a supercell with an antisite pair, 2 runs (60 atoms): 50 s (6 defect positions) and 85 s (2 defect positions) on 16 vCPUs.", "r²SCAN relaxation in a fixed cell, 9 runs (60 atoms, 8 k-points): from 54 s (4 steps) to 5.8 min (spin-polarised, 4 steps) on 16 vCPUs, summing to 20 min.", "r²SCAN single point, 13 runs (60 atoms): from 1.8 min (8 k-points, spin-polarised) to 27 min (64 k-points, spin-polarised) on 16 vCPUs, summing to 84 min.", "r²SCAN single point, 2 runs (5 atoms): 6 s (96 k-points) and 13 s (768 k-points) on 4 vCPUs (AMD EPYC).", "Together these used 28 vCPU-hours.", "Its runs, timed or not, include those on the perfect crystal."]}}